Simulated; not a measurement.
{"compound": "Al3(C6H18PSi2)3H6", "formula": "C18H60Al3P3Si6", "g_per_mol": 619.1, "ligands_with_charges_guessed_from_their_bond_lengths": {"C6H18PSi2": "C[Si](C)(C)[P-][Si](C)(C)C, bound by 1 P to 2 metal atoms", "H": "[H-], bound by 1 H"}, "crystal": "The start is a measured structure (Marsh, 2002, doi:10.1107/S0108768102011758; COD 2103341). As it's used here, it's in P6_3/m and is made of molecules, with 2 C18H60Al3P3Si6 in a primitive cell.", "method": "Plane-wave PAW DFT in VASP 6.6.1, at 520 eV, without spin–orbit coupling. rev-vdW-DF2 relaxed the crystal, with its cell and in its starting symmetry unless a mode at Γ proved clearly unstable, and the free molecule. r²SCAN-D4, r²SCAN+rVV10 and, in all but the dearest crystals, PBE0-D4 are single points on those structures. The compound is taken to stay this crystal and to evaporate whole: melting, other crystal forms, the loss of a ligand and decomposition weren't calculated, so a value doesn't show that it can be sublimed. Each molecule is in a cube that keeps it over 9 Å from its images, with a dipole correction. The crystal's k-mesh is 2×2×1 for its energies, in a primitive cell of 11.7×11.7×16.4 Å, and repeats over at least 10.5 Å for its relaxation. PBE0's exact exchange is cut off at 7 Å in both phases. No other size of molecule was tried in the vapour. Every method shares rev-vdW-DF2's harmonic vibrations. The crystal has no thermal expansion or disorder, which overstates the entropy of sublimation and the pressure. The gas is ideal, with one conformer and any mirror image. Above its melting point the real pressure is the liquid's, which is lower. The vibrations come from finite differences, of 0.007 Å in the gas and 0.007 Å in the crystal, in a cell of 180 atoms at one k-point, with Phonopy and no dipole–dipole correction. Imaginary modes count as real, and none as under 8 cm⁻¹. By our own approximation, each group that can turn has a weak further spring, so that its entropy tends to a free rotor's and doesn't grow without limit.", "known_errors": ["In a check against measurements, rev-vdW-DF2 met our marks for enthalpies and temperatures, but missed our mark for changes between like compounds. They're mostly halides, carbonyls, cyclopentadienyls and β-diketonates, with no amide or alkoxide. Some vibrations, single points and gases' shapes were redone after its first scores.", "On 69 measured crystals the enthalpy's mean error was 13% in rev-vdW-DF2, 13% in r²SCAN-D4, 19% in r²SCAN+rVV10 and 11% in PBE0-D4, with biases of +8%, +3%, +17% and +3%. Part of that is the measurements', as two of one compound differ by 13% on average, in the 39 that have several. In rev-vdW-DF2 the change between 92 like pairs was off by 14 kJ/mol (81% of its mean size), with the right sign in 40 of the 53 changes of 10 kJ/mol or more.", "On 29, the kelvins at which a measured pressure is reached were off by 8%, 12%, 8% and 12%, in that order of methods, and the pressures by a mean 1.0, 1.6, 1.0 and 1.7 powers of ten. For the 16 metal-organics, hypothetical packings included, log10 of the calculated pressure over the measured one averaged +1.2, +1.9, +0.1 and +2.4, and 9 M(acac)3's entropies of sublimation were 12 to 20% too high, which r²SCAN+rVV10's high enthalpies offset.", "Hypothetical packings were off by 24% in 25 enthalpies and 15% in 6 temperatures, in rev-vdW-DF2. The worst temperature, ZrBr4's, was off by -44%.", "A second DFT program, our DFT code, repeated 44 early crystals' static energies on the same structures. It differed by a mean 1.5% in r²SCAN+rVV10, but was always lower in rev-vdW-DF2: by 4 to 7% for compounds with carbon, and by up to 18% for halides.", "In small crystals, 680 eV (six tested) or finer grids (five) moved the static energies by 0.6% at most. Another 3 Å on the least vacuum and the mesh's least repeat (eleven) moved them by up to 0.3%, or 2% in SbI3. A larger cell for the vibrations moved six crystals' entropies by up to 1.6%, and their lowest optical modes by up to 7%, but in 39 whose first cell had forces of over 0.04 eV/Å it moved the entropy by up to 6%, and in 17 of those a low mode by 10 to 58%. ", "For a random 30 early molecules of over 35 atoms, a longer search of the gas's shapes, from another seed, gained at most 0.6 kJ/mol (0.3% of the static energy). "], "spin": {"net_unpaired_electrons": "0", "about": "No other spin of the crystal's own molecule was calculated. The monomer's spin was chosen separately."}, "sublimation": [{"change": "Al3(C6H18PSi2)3H6, crystal → Al3(C6H18PSi2)3H6, gas", "static_energy_kJ_per_mol": {"rev-vdW-DF2": 169.4, "r²SCAN-D4": 143.6, "r²SCAN+rVV10": 162.5, "PBE0-D4": 143.1, "range": "26.3 kJ/mol, 17% of their mean size"}, "enthalpy_at_298_K_kJ_per_mol": {"rev-vdW-DF2": 165.5, "r²SCAN-D4": 139.6, "r²SCAN+rVV10": 158.5, "PBE0-D4": 139.1, "range": "26.4 kJ/mol, 18% of their mean size"}, "entropy_at_298_K_and_1_bar_J_per_mol_K": 266, "zero_point_change_kJ_per_mol": -4.2}, {"change": "1/3 Al3(C6H18PSi2)3H6, crystal → AlC6H20PSi2 (the monomer), gas", "static_energy_kJ_per_mol": {"rev-vdW-DF2": 182.8, "r²SCAN-D4": 180.0, "r²SCAN+rVV10": 187.1, "PBE0-D4": 185.4, "range": "7.1 kJ/mol, 4% of their mean size"}, "enthalpy_at_298_K_kJ_per_mol": {"rev-vdW-DF2": 176.5, "r²SCAN-D4": 173.8, "r²SCAN+rVV10": 180.9, "PBE0-D4": 179.1, "range": "7.1 kJ/mol, 4% of their mean size"}, "entropy_at_298_K_and_1_bar_J_per_mol_K": 234, "zero_point_change_kJ_per_mol": -6.7}], "vapour_pressure_over_the_crystal": {"°C": [25, 200, 250, 300], "log10_Pa": {"r²SCAN-D4": [-5.6, 3.4, 4.9, 6.0], "r²SCAN+rVV10": [-8.9, 1.3, 3.0, 4.3], "PBE0-D4": [-5.5, 3.5, 4.9, 6.1]}, "K_at_which_it_is_133_Pa_(1_Torr)": {"rev-vdW-DF2": 518, "r²SCAN-D4": 436, "r²SCAN+rVV10": 496, "PBE0-D4": 434, "range": "84 K, 18% of their mean size"}, "share_of_the_molecules_there": {"Al3(C6H18PSi2)3H6": {"rev-vdW-DF2": 1.0, "r²SCAN-D4": 1.0, "r²SCAN+rVV10": 1.0, "PBE0-D4": 1.0}, "AlC6H20PSi2 (the monomer)": {"rev-vdW-DF2": 0.0017, "r²SCAN-D4": 1.8e-06, "r²SCAN+rVV10": 0.0001, "PBE0-D4": 3.4e-07}}}, "parts_of_the_first_static_energy_kJ_per_mol": {"parting_the_rigid_molecules_in_rev-vdW-DF2": 180.4, "their_relaxing_in_the_gas_in_rev-vdW-DF2": -11.0, "the_D4_term_of_r²SCAN-D4": 105.5, "the_D4_term_of_PBE0-D4": 159.8}, "in_rev-vdW-DF2": {"mean_bonds_Å": {"measured": {"Al–P": 2.398}, "relaxed_crystal": {"Al–P": 2.427}, "gas": {"Al–P": 2.424}}, "crystal": {"stability": "In its first symmetry it had an imaginary mode at Γ, so it was pushed along that and relaxed again. That lowered it by 2.4 kJ/mol, and every value is of this lower form, of which the measured one may be an average.", "density_g_per_cm3": 1.053, "short_contacts_between_molecules_Å": {"C···H": 2.77, "H···H": 2.33, "C···C": 3.59}, "lowest_optical_modes_at_Γ_cm-1": "10 10 19 20 24 24 35 35 42 42 43 48", "space_group": "P6_3", "hall_symbol": "P 6c", "cell_Å_and_degrees": [11.736, 11.736, 16.373, 90.0, 90.0, 120.0], "fractional_sites": "P 0.4665 0.1369 0.2465; Si 0.3456 0.0113 0.1386; Si 0.3604 0.0280 0.3628; Al 0.6631 0.1178 0.2384; C 0.4232 0.1135 0.0448; C 0.1695 0.9697 0.1477; C 0.3517 0.8547 0.1366; C 0.4796 0.1147 0.4481; C 0.2072 0.0380 0.3801; C 0.3180 0.8513 0.3562; H 0.4182 0.2046 0.0479; H 0.5273 0.1402 0.0389; H 0.3710 0.0591 0.9892; H 0.1595 0.0571 0.1572; H 0.1197 0.9000 0.1982; H 0.1168 0.9211 0.0908; H 0.4535 0.8742 0.1362; H 0.3006 0.7919 0.1895; H 0.3027 0.7985 0.0810; H 0.5122 0.2206 0.4489; H 0.5670 0.1037 0.4421; H 0.4327 0.0722 0.5074; H 0.2303 0.1408 0.3861; H 0.1350 0.9919 0.3305; H 0.1598 0.9855 0.4373; H 0.4004 0.8414 0.3326; H 0.2310 0.7939 0.3173; H 0.2935 0.8068 0.4176; H 0.6579 0.0301 0.3158; H 0.6652 0.0596 0.1496"}, "gas": {"Al3(C6H18PSi2)3H6": {"search": "The learned potential OrbMol-v2 relaxed 32 shaken starts, with any groups turned, and no other isomer tried. DFT relaxed the shape that it has in the crystal's start, and the potential's lowest. The second ended lower, by 3.0 kJ/mol.", "ligand_atoms_at_bonding_distance": "Al has 2 H and 2 P (×3)", "dipole_D": 0.81, "symmetry_within_0.3_Å": {"symmetry_number": 2, "is_chiral": true}, "lowest_modes_cm-1": "24 27 27 31 36 38 40 44 48 52 55 64", "structure_Å": "P 0.173 -2.273 0.166; P 1.687 1.270 -0.889; P -1.868 1.118 0.714; Si -0.885 -3.846 -1.111; Si 1.440 -3.468 1.646; Si 2.393 2.254 -2.822; Si 3.257 1.632 0.722; Si -3.457 1.002 -0.914; Si -2.735 2.253 2.493; Al 1.534 -1.090 -1.449; Al -1.369 -1.086 1.609; Al -0.199 2.616 -0.191; C -2.264 -3.028 -2.086; C -1.624 -5.181 -0.010; C 0.337 -4.593 -2.331; C 2.670 -2.319 2.477; C 0.331 -4.205 2.974; C 2.384 -4.822 0.742; C 1.161 1.792 -4.162; C 4.111 1.612 -3.246; C 2.412 4.125 -2.635; C 2.380 1.341 2.360; C 4.718 0.473 0.469; C 3.875 3.408 0.677; C -2.528 0.613 -2.503; C -4.730 -0.314 -0.480; C -4.336 2.653 -1.121; C -1.463 2.180 3.872; C -4.342 1.429 3.024; C -3.032 4.054 2.037; H -2.987 -2.513 -1.437; H -1.866 -2.305 -2.812; H -2.809 -3.806 -2.647; H -2.272 -4.745 0.766; H -0.855 -5.795 0.482; H -2.242 -5.854 -0.629; H 0.748 -3.818 -2.996; H 1.176 -5.105 -1.840; H -0.190 -5.331 -2.960; H 2.160 -1.567 3.095; H 3.315 -1.801 1.752; H 3.320 -2.918 3.138; H -0.199 -3.413 3.525; H -0.416 -4.903 2.572; H 0.956 -4.757 3.698; H 2.967 -4.411 -0.097; H 1.720 -5.609 0.352; H 3.088 -5.298 1.445; H 1.095 0.704 -4.306; H 0.157 2.165 -3.909; H 1.466 2.254 -5.116; H 4.861 1.949 -2.514; H 4.418 1.986 -4.238; H 4.135 0.511 -3.274; H 1.414 4.501 -2.358; H 3.133 4.472 -1.882; H 2.685 4.580 -3.603; H 1.720 0.461 2.342; H 1.758 2.218 2.600; H 3.112 1.203 3.173; H 4.407 -0.568 0.300; H 5.311 0.780 -0.406; H 5.377 0.503 1.353; H 3.041 4.125 0.704; H 4.491 3.614 -0.211; H 4.504 3.587 1.567; H -2.042 1.529 -2.874; H -1.744 -0.146 -2.365; H -3.222 0.251 -3.279; H -4.268 -1.261 -0.167; H -5.372 0.024 0.347; H -5.376 -0.511 -1.352; H -4.984 2.890 -0.264; H -3.618 3.476 -1.260; H -4.974 2.605 -2.019; H -0.523 2.660 3.556; H -1.235 1.147 4.170; H -1.844 2.725 4.752; H -5.126 1.540 2.259; H -4.712 1.892 3.954; H -4.200 0.353 3.211; H -2.100 4.531 1.698; H -3.382 4.597 2.932; H -3.789 4.176 1.250; H 3.014 -1.718 -1.433; H 0.687 -1.167 -2.814; H -0.535 -0.838 2.961; H -2.737 -1.926 1.700; H 0.315 3.583 0.987; H -0.839 3.314 -1.492"}, "AlC6H20PSi2 (the monomer)": {"search": "The learned potential OrbMol-v2 relaxed 40 shaken starts, with its groups turned and its ligands swung about the metal. DFT relaxed the shape that it has in the crystal's start, and the potential's lowest. The second ended lower, by 0.9 kJ/mol. A longer search with the potential, from another seed, then proposed a form. DFT relaxed that, which gained under 0.3 kJ/mol, if anything.", "net_unpaired_electrons": 0, "ligand_atoms_at_bonding_distance": "Al has 2 H and 1 P", "dipole_D": 1.61, "symmetry_within_0.3_Å": {"symmetry_number": 1, "is_chiral": true}, "lowest_modes_cm-1": "32 41 65 85 99 138 143 151 157 159 165 174", "structure_Å": "P -0.498 0.813 0.407; Si -1.229 -0.418 -1.350; Si 1.010 -0.433 1.549; Al 0.802 2.327 -0.712; C -1.802 -2.101 -0.726; C 0.060 -0.681 -2.705; C -2.685 0.524 -2.078; C 1.969 0.740 2.665; C 0.055 -1.655 2.618; C 2.216 -1.389 0.458; H 0.265 2.923 -2.093; H 2.169 2.867 -0.092; H -0.960 -2.716 -0.371; H -2.523 -2.001 0.100; H -2.294 -2.653 -1.545; H 0.964 -1.179 -2.325; H 0.359 0.277 -3.160; H -0.360 -1.311 -3.508; H -3.486 0.655 -1.334; H -2.378 1.523 -2.425; H -3.103 -0.020 -2.941; H 1.288 1.309 3.317; H 2.566 1.461 2.087; H 2.656 0.167 3.310; H -0.645 -1.127 3.284; H -0.526 -2.366 2.013; H 0.752 -2.235 3.246; H 2.920 -1.958 1.088; H 2.807 -0.714 -0.182; H 1.697 -2.109 -0.194"}}}, "run_times": ["r²SCAN single point on a molecule, to choose its spin, in VASP (90 atoms): 114 s on 32 vCPUs (AMD EPYC).", "rev-vdW-DF2 relaxation of a crystal and its cell in VASP, 2 runs (180 atoms): 587 to 1,315 s each on 16 vCPUs (AMD EPYC).", "rev-vdW-DF2 force constants of a crystal by finite differences in VASP, 5 runs (180 atoms): 2,988 to 4,648 s each on 16 vCPUs (AMD EPYC, Intel Xeon).", "phonons and free energies from the force constants, in Phonopy, 2 runs (180 atoms): 4 s each on 4 vCPUs (AMD EPYC).", "single points on a crystal, up to r²SCAN+rVV10, in VASP (180 atoms): 1,497 s on 16 vCPUs (AMD EPYC).", "single points on a crystal, up to PBE0, in VASP (180 atoms): 5,658 s on 16 vCPUs (AMD EPYC).", "rev-vdW-DF2 single point on a molecule in its crystal's shape, in VASP (90 atoms): 162 s on 32 vCPUs (AMD EPYC).", "a search of a molecule's shapes, with the learned potential OrbMol-v2, 3 runs (30 to 90 atoms): 83 to 195 s each on 8 vCPUs (AMD EPYC, Intel Xeon).", "rev-vdW-DF2 relaxation of a molecule in VASP, 2 runs (90 atoms): 707 to 1,084 s each on 32 vCPUs (AMD EPYC, Intel Xeon).", "rev-vdW-DF2 force constants of a molecule by finite differences in VASP, 14 runs (90 atoms): 1,243 to 4,385 s each on 32 vCPUs (AMD EPYC, Intel Xeon).", "single points on a molecule, up to r²SCAN+rVV10, in VASP (90 atoms): 668 s on 32 vCPUs (Intel Xeon).", "single points on a molecule, up to PBE0, in VASP (90 atoms): 1,912 s on 32 vCPUs (AMD EPYC).", "r²SCAN single point on a molecule, to choose its spin, in VASP (30 atoms): 48 s on 16 vCPUs (AMD EPYC).", "rev-vdW-DF2 relaxation of a molecule in VASP, 3 runs (30 atoms): 307 to 398 s each on 16 vCPUs (AMD EPYC, Intel Xeon).", "rev-vdW-DF2 force constants of a molecule by finite differences in VASP, 4 runs (30 atoms): 1,225 to 1,818 s each on 16 vCPUs (AMD EPYC, Intel Xeon).", "single points on a molecule, up to r²SCAN+rVV10, in VASP (30 atoms): 266 s on 16 vCPUs (AMD EPYC).", "single points on a molecule, up to PBE0, in VASP (30 atoms): 153 s on 16 vCPUs (AMD EPYC)."]}